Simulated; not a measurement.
{"formula": "Y4Si2O7S3", "space_group": "I4_1/amd", "property": "effective masses", "method": {"name": "r²SCAN without spin–orbit coupling or phonons, as the bare bands' conductivity masses, averaged over each edge's carriers at 300 K", "program": "The DFT code and BoltzTraP2 26.3.1", "known_error": "We have no test on bands as narrow as its holes', whose masses depend strongly on the functional, and whose real carriers often hop as small polarons, while in our tests the electrons' masses of 12 semiconductors were 8% off HSE06's."}, "notes": ["A carrier's mass is the harmonic mean over directions.", "The distance to the next band is the least at one k-point, among the states within 0.1 eV of the edge.", "A density-of-states mass gives the effective density of states at 300 K, and can lie under the conductivity mass where a band isn't parabolic.", "The remaining notes are on the crystal's structure and ground state.", "The gap in r²SCAN is typically 20 to 30% too narrow, by our tests."], "values": {"electron_mass_mₑ": 1.5, "electron_masses_by_direction_mₑ": {"in the ab plane": 2.0, "along c": 1.1}, "electron_density_of_states_mass_mₑ": 1.6, "effective_density_of_conduction_states_at_300_K_per_cm3": 5.2e+19, "conduction_bottom_at": "Γ", "distance_to_the_next_conduction_band_eV": 0.22, "hole_mass_mₑ": 5.7, "hole_masses_by_direction_mₑ": {"in the ab plane": 7.5, "along c": 3.8}, "hole_density_of_states_mass_mₑ": 4.1, "effective_density_of_valence_states_at_300_K_per_cm3": 2.1e+20, "valence_top_at": "Γ", "distance_to_the_next_valence_band_eV": 0.0}, "structure": {"origin_choice": 2, "cell": {"a": 11.674, "c": 13.638}, "sites": [["Y", "16g", 0.1718, 0.4218, 0.875], ["Y", "16h", 0, 0.0136, 0.3409], ["Si", "16h", 0, 0.1249, 0.0961], ["O", "8e", 0, 0.25, 0.1482], ["O", "16h", 0, 0.0178, 0.1738], ["O", "32i", 0.1224, 0.1089, 0.0415], ["S", "4a", 0, 0.75, 0.125], ["S", "4b", 0, 0.25, 0.375], ["S", "16f", 0.3535, 0, 0]], "relaxed_in": "r²SCAN", "starting_structure": "a measured one from the Crystallography Open Database"}, "ground_state": {"method": "r²SCAN", "program": "dft", "energy_above_hull_meV_per_atom": 0, "magnetic_order": "none"}, "run_times": {"this_property": ["r²SCAN single point with band energies, 5 runs (64 atoms, 16 k-points): from 38 s (bands at 12 k-points) to 5.8 min (bands at 320 k-points) on 16 vCPUs (AMD EPYC), summing to 13 min.", "BoltzTraP2, band interpolation and Boltzmann transport (64 atoms, 8 bands, 116 irreducible k-points): 3 s on 4 vCPUs (AMD EPYC).", "Together these used 3.6 vCPU-hours."]}}